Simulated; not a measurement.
{"material": "amorphous SiO₂/largely crystalline HfO₂ with an oxide layer of 75% Y and 25% Ta", "family": "dipole layers between amorphous silica and largely crystalline hafnia", "design": {"dopant": "Y", "codopant": "Ta", "share": 25}, "added_cations_1e14_per_cm2": {"Ta": 1.81, "Y": 5.44}, "method": "Learned potentials made this structure. NEP89 quenched the two films, and PET-MAD relaxed them, and then, with every mass set to 25 u, melted the middle of the stack at 5000 K, held it at 3200 K for 4.5 ps, cooled it to 1400 K in 9 ps and then to 100 K, and relaxed it. r²SCAN at 500 eV (PAW, Γ point, dipole correction) then relaxed it for up to 12 steps, towards 0.12 eV/Å. Atoms tagged 0 stayed where the potentials put them, and those tagged 2 moved as one body. The undoped stacks' and crystalline oxides' values were calculated beforehand in the DFT code, with the same PAW files. A threshold shift is the vacuum step of a blank, which is the same stack with a layer of HfO₂, less this stack's.", "check_against_measurements": "This method missed its check: for six elements, differences between mean shifts were 0.32 V off, where 0.25 was allowed and predicting no change gives 0.44. That supports a large change's direction, and not its size. The other quantities are unchecked. Measured with Y alone, in other stacks: −0.14 V for 0.1 nm of its oxide, and −0.22 V for 0.7 nm (Zheng et al., IEEE Transactions on Electron Devices, 2022).", "limits": "There is no silicon channel, gate metal or fixed charge, and the layer was put at the interface by hand. The potentials have no explicit long-range electrostatics. PET-MAD's energies favour large dipoles more than r²SCAN's do, so it probably exaggerates differences between layers. The slab's free faces can set its gap. The melt's height is fixed by an assumed volume for each oxide, which the added thickness mostly repeats.", "note": "This is one small glass. Its step scatters from glass to glass by 0.6 to 1.2 V, depending on the layer, so only the mean of many is a prediction. A state's shares are as the DFT code divides it among the atoms, and another division would give other shares.", "zero_of_the_shifts": "The blank only adds HfO₂ to HfO₂, which should shift nothing, yet its vacuum step lies 0.26 ± 0.05 V from that of the stack with no layer, for an unknown cause. So the zero of these shifts is unsure by about that much, and those from the blank were mostly more negative than the measured ones. This layer's mean shift is negative from the blank and positive from the stack with no layer, so the calculation doesn't show which way it moves a threshold.", "threshold_shift_of_all_cells_V": {"mean": -0.205, "standard_error": 0.072, "cells": 128, "mean_from_the_stack_with_no_layer": 0.06}, "r2SCAN": {"vacuum_step_hafnia_less_silica_eV": -0.097, "slab_gap_eV": 3.922, "highest_filled_state_shares": {"O": 0.94, "Si": 0.0, "Hf": 0.04, "Y": 0.01, "Ta": 0.0}, "lowest_empty_state_shares": {"O": 0.34, "Si": 0.01, "Hf": 0.03, "Y": 0.05, "Ta": 0.57}, "threshold_shift_V": -1.272, "largest_force_left_eV_per_angstrom": 0.091, "dopants": {"Ta": {"effective_coordination_number": 4.52, "oxygen_bond_angstrom": 1.917, "share_of_its_oxygens_on_Si": 0.5, "share_of_its_oxygens_on_Hf": 0.1}, "Y": {"effective_coordination_number": 5.63, "oxygen_bond_angstrom": 2.268, "share_of_its_oxygens_on_Si": 0.24, "share_of_its_oxygens_on_Hf": 0.64}}, "Si_O_Si_bridges": 44, "oxygens_on_one_Si": 8, "O_O_bonds": 0}, "structure_from_the_learned_potentials": {"cell_angstrom": [10.5, 10.5, 29.0], "elements": "O O Si O O O O Si Si O O Si O O O Si O O Si Si Si O O Si O O O Si O O Si Si O O O O O Si Si O O O Si Si O O Si O O Si O O O O O O O O O Si O Si Si O O O O Si Si O O Si Hf O O O Hf Hf O O O Hf O Hf O Hf Hf O O Hf Hf O O O O Hf O O O O Hf Hf O Hf Hf O O O O O O O O O Hf Hf Hf Hf O O O O O Hf O O Hf O O O O Hf O O O Hf Hf O O O Hf O O O Y Y O Y O O O O Y Ta O O O Ta Y O O O Y O O O", "tags": "1000101110101100011011011111001100111011010100010001010111100101000010001122121211112122222221222112121221121122111212221221111111121222112212211111111111111111111111", "positions_angstrom": [[9.506, 2.012, 10.789], [0.514, 7.755, 7.848], [7.578, 5.099, 5.886], [5.448, 2.96, 7.24], [10.407, 10.03, 10.548], [6.96, 9.418, 5.669], [9.346, 7.916, 11.659], [8.829, 5.375, 13.778], [2.634, 0.572, 9.273], [1.35, 4.02, 5.302], [6.512, 3.14, 14.899], [0.034, 3.964, 6.286], [1.293, 1.478, 9.424], [3.627, 5.675, 11.143], [3.249, 5.728, 5.532], [6.077, 6.374, 8.14], [7.47, 6.648, 5.312], [9.999, 6.163, 9.743], [10.323, 0.99, 9.829], [3.808, 7.034, 6.296], [8.165, 1.526, 11.574], [5.651, 0.684, 17.894], [5.039, 7.69, 5.467], [9.029, 9.384, 11.139], [9.291, 6.549, 14.77], [7.908, 9.397, 9.969], [6.974, 1.263, 10.506], [4.948, 4.957, 10.558], [6.71, 7.757, 7.573], [0.316, 5.029, 7.478], [6.699, 10.429, 9.578], [4.118, 9.511, 11.128], [4.504, 6.445, 7.67], [2.979, 3.756, 7.373], [4.549, 9.589, 12.676], [3.082, 0.205, 10.781], [9.137, 3.913, 14.464], [4.164, 3.02, 8.197], [10.166, 6.557, 11.322], [8.562, 0.05, 12.267], [4.05, 3.232, 5.049], [2.044, 6.255, 9.181], [5.555, 2.891, 5.634], [8.02, 2.733, 14.354], [9.461, 0.794, 8.48], [3.743, 1.508, 8.606], [9.966, 0.881, 6.95], [5.363, 9.685, 10.102], [0.534, 10.145, 6.638], [2.902, 4.169, 5.782], [2.411, 9.718, 8.377], [5.958, 5.983, 9.739], [6.595, 4.036, 5.122], [3.932, 3.351, 14.504], [0.008, 2.388, 6.674], [6.017, 0.257, 14.689], [8.421, 1.387, 15.075], [4.535, 3.782, 9.553], [3.344, 8.151, 10.742], [0.559, 6.25, 8.489], [9.084, 4.483, 5.72], [4.714, 9.834, 14.284], [1.488, 8.949, 7.292], [5.474, 4.283, 11.948], [8.576, 0.774, 6.14], [6.12, 1.372, 5.459], [6.996, 5.216, 7.421], [7.029, 0.372, 6.395], [2.557, 6.757, 10.644], [2.605, 8.134, 6.406], [6.599, 0.377, 8.019], [6.583, 7.89, 5.949], [1.832, 2.044, 18.584], [8.276, 8.998, 20.249], [6.542, 5.528, 23.943], [1.623, 0.28, 22.137], [4.447, 3.811, 19.821], [2.734, 9.026, 22.419], [8.256, 3.727, 18.347], [9.4, 3.778, 21.938], [5.724, 3.611, 18.113], [1.73, 5.437, 18.548], [0.269, 1.932, 19.918], [9.658, 3.771, 19.781], [4.099, 2.03, 23.907], [1.407, 0.298, 15.746], [0.147, 0.276, 23.524], [4.153, 0.28, 21.943], [9.348, 2.029, 23.898], [2.737, 2.029, 22.427], [7.984, 5.527, 22.415], [9.346, 5.532, 23.894], [6.543, 9.022, 23.943], [0.654, 0.307, 17.714], [1.29, 2.028, 23.951], [5.398, 0.274, 23.528], [4.15, 3.776, 21.943], [0.813, 1.795, 14.686], [1.982, 5.562, 16.392], [6.869, 3.775, 22.136], [4.45, 7.276, 19.788], [5.397, 7.274, 23.521], [9.603, 5.434, 12.339], [5.398, 3.776, 23.529], [7.985, 2.026, 22.42], [8.277, 5.545, 20.232], [3.02, 5.539, 20.259], [1.62, 3.778, 22.137], [4.734, 5.923, 14.588], [2.984, 8.978, 20.297], [9.397, 7.276, 21.932], [6.87, 0.276, 22.133], [3.051, 3.797, 18.393], [0.49, 7.243, 18.23], [7.009, 2.086, 18.725], [0.145, 3.777, 23.526], [4.422, 0.297, 19.842], [2.734, 5.529, 22.421], [1.289, 5.53, 23.945], [9.401, 0.281, 21.936], [5.554, 5.537, 19.881], [4.148, 7.275, 21.937], [6.542, 2.024, 23.947], [1.786, 9.035, 18.576], [8.275, 2.048, 20.345], [5.568, 7.245, 17.917], [9.569, 0.277, 19.819], [3.029, 0.191, 18.42], [8.263, 0.448, 18.328], [0.29, 5.48, 20.006], [10.064, 9.668, 15.015], [0.145, 7.277, 23.518], [5.481, 9.082, 19.889], [1.616, 7.278, 22.126], [4.1, 9.025, 23.893], [7.984, 9.026, 22.413], [6.984, 5.47, 18.276], [3.018, 2.023, 20.271], [6.868, 7.276, 22.126], [1.291, 9.024, 23.943], [9.582, 7.223, 19.82], [9.349, 9.028, 23.888], [4.098, 5.53, 23.898], [7.76, 2.514, 12.747], [6.715, 7.138, 15.053], [3.496, 7.158, 16.24], [7.206, 5.45, 13.581], [1.793, 3.547, 15.372], [7.034, 5.533, 16.373], [7.503, 8.669, 13.607], [8.39, 7.197, 18.177], [7.831, 8.894, 16.188], [7.007, 9.058, 18.331], [5.397, 4.388, 13.848], [5.573, 2.017, 20.158], [0.262, 9.128, 19.873], [1.793, 8.708, 16.381], [8.183, 9.976, 14.678], [10.011, 7.789, 16.339], [1.251, 6.79, 11.611], [2.554, 1.957, 16.591], [4.848, 8.448, 15.082], [4.792, 1.717, 16.044], [2.998, 7.276, 18.357], [0.573, 3.72, 18.136], [3.451, 0.166, 14.931]]}, "structure_after_r2SCAN": {"cell_angstrom": [10.5, 10.5, 29.0], "elements": "O O Si O O O O Si Si O O Si O O O Si O O Si Si Si O O Si O O O Si O O Si Si O O O O O Si Si O O O Si Si O O Si O O Si O O O O O O O O O Si O Si Si O O O O Si Si O O Si Hf O O O Hf Hf O O O Hf O Hf O Hf Hf O O Hf Hf O O O O Hf O O O O Hf Hf O Hf Hf O O O O O O O O O Hf Hf Hf Hf O O O O O Hf O O Hf O O O O Hf O O O Hf Hf O O O Hf O O O Y Y O Y O O O O Y Ta O O O Ta Y O O O Y O O O", "tags": "1000101110101100011011011111001100111011010100010001010111100101000010001122121211112122222221222112121221121122111212221221111111121222112212211111111111111111111111", "positions_angstrom": [[9.528, 1.988, 10.769], [0.514, 7.755, 7.848], [7.578, 5.099, 5.886], [5.448, 2.96, 7.24], [10.424, 9.987, 10.496], [6.96, 9.418, 5.669], [9.403, 7.871, 11.624], [8.872, 5.275, 13.664], [2.647, 0.564, 9.278], [1.35, 4.02, 5.302], [6.566, 3.035, 14.823], [0.034, 3.964, 6.286], [1.308, 1.467, 9.429], [3.657, 5.653, 11.141], [3.249, 5.728, 5.532], [6.077, 6.374, 8.14], [7.47, 6.648, 5.312], [9.999, 6.148, 9.716], [10.342, 0.965, 9.821], [3.808, 7.034, 6.296], [8.187, 1.488, 11.536], [5.907, 0.498, 17.627], [5.039, 7.69, 5.467], [9.056, 9.328, 11.099], [9.336, 6.497, 14.576], [7.924, 9.341, 9.938], [6.98, 1.198, 10.494], [4.979, 4.939, 10.548], [6.71, 7.757, 7.573], [0.316, 5.029, 7.478], [6.716, 10.377, 9.556], [4.15, 9.445, 11.036], [4.504, 6.445, 7.67], [2.979, 3.756, 7.373], [4.661, 9.452, 12.546], [3.119, 0.165, 10.765], [9.2, 3.838, 14.391], [4.164, 3.02, 8.197], [10.197, 6.502, 11.295], [8.608, 0.013, 12.208], [4.05, 3.232, 5.049], [2.05, 6.212, 9.154], [5.555, 2.891, 5.634], [8.078, 2.657, 14.306], [9.461, 0.794, 8.48], [3.743, 1.508, 8.606], [9.966, 0.881, 6.95], [5.359, 9.619, 9.972], [0.534, 10.145, 6.638], [2.902, 4.169, 5.782], [2.411, 9.718, 8.377], [5.97, 5.983, 9.732], [6.595, 4.036, 5.122], [3.997, 3.337, 14.395], [0.008, 2.388, 6.674], [6.123, 0.232, 14.499], [8.516, 1.309, 14.999], [4.526, 3.8, 9.527], [3.339, 8.114, 10.637], [0.559, 6.25, 8.489], [9.084, 4.483, 5.72], [4.838, 9.791, 14.133], [1.488, 8.949, 7.292], [5.521, 4.18, 11.867], [8.576, 0.774, 6.14], [6.12, 1.372, 5.459], [6.996, 5.216, 7.421], [7.029, 0.372, 6.395], [2.579, 6.709, 10.608], [2.605, 8.134, 6.406], [6.599, 0.377, 8.019], [6.583, 7.89, 5.949], [2.057, 1.916, 18.281], [8.592, 8.854, 19.888], [6.848, 5.39, 23.575], [1.929, 0.142, 21.769], [4.707, 3.64, 19.443], [3.04, 8.889, 22.051], [8.491, 3.593, 17.982], [9.706, 3.64, 21.571], [5.915, 3.359, 17.717], [1.98, 5.318, 18.189], [0.545, 1.836, 19.616], [9.902, 3.646, 19.418], [4.406, 1.892, 23.539], [1.516, 0.218, 15.425], [0.454, 0.138, 23.156], [4.459, 0.142, 21.575], [9.654, 1.891, 23.53], [3.043, 1.891, 22.06], [8.29, 5.389, 22.047], [9.653, 5.394, 23.526], [6.849, 8.885, 23.576], [0.84, 0.158, 17.484], [1.597, 1.89, 23.583], [5.704, 0.136, 23.16], [4.456, 3.639, 21.576], [0.892, 1.669, 14.33], [1.954, 5.483, 16.014], [7.175, 3.637, 21.768], [4.729, 7.13, 19.403], [5.703, 7.136, 23.154], [9.668, 5.313, 12.234], [5.704, 3.638, 23.161], [8.292, 1.888, 22.053], [8.567, 5.416, 19.865], [3.3, 5.436, 19.854], [1.926, 3.64, 21.77], [4.806, 5.927, 14.319], [3.261, 8.81, 19.894], [9.704, 7.138, 21.564], [7.176, 0.138, 21.766], [3.289, 3.656, 17.997], [0.8, 7.155, 17.928], [7.286, 1.932, 18.379], [0.451, 3.639, 23.159], [4.707, 0.169, 19.476], [3.04, 5.391, 22.053], [1.596, 5.392, 23.577], [9.708, 0.143, 21.568], [5.823, 5.336, 19.514], [4.454, 7.137, 21.569], [6.849, 1.886, 23.58], [2.051, 8.914, 18.242], [8.567, 1.926, 19.973], [5.994, 7.129, 17.732], [9.884, 0.153, 19.446], [3.295, 0.096, 18.03], [8.544, 0.317, 17.988], [0.573, 5.336, 19.642], [10.149, 9.585, 14.711], [0.451, 7.139, 23.151], [5.738, 8.955, 19.619], [1.923, 7.14, 21.759], [4.406, 8.887, 23.526], [8.29, 8.888, 22.045], [7.243, 5.356, 17.959], [3.313, 1.896, 19.902], [7.174, 7.139, 21.758], [1.598, 8.886, 23.576], [9.88, 7.099, 19.476], [9.655, 8.89, 23.521], [4.404, 5.392, 23.531], [7.79, 2.477, 12.696], [6.788, 7.094, 14.924], [3.377, 7.081, 15.705], [7.275, 5.362, 13.404], [1.762, 3.44, 15.137], [7.09, 5.349, 16.054], [7.521, 8.606, 13.426], [8.71, 7.034, 17.801], [7.976, 8.804, 15.96], [7.267, 8.944, 18.092], [5.494, 4.326, 13.767], [5.871, 1.879, 19.835], [0.571, 9.0, 19.573], [1.857, 8.642, 15.984], [8.262, 9.912, 14.474], [10.168, 7.721, 16.075], [1.285, 6.736, 11.589], [2.582, 1.839, 16.273], [4.962, 8.434, 14.982], [4.878, 1.69, 15.936], [3.326, 7.151, 17.864], [0.803, 3.587, 17.755], [3.542, 0.116, 14.68]]}, "run_times": ["melt and quench of 2 cells with the learned potential PET-MAD, 64 runs (166 atoms): 3,038 to 5,411 s each on 4 vCPUs (AMD EPYC).", "r²SCAN relaxation, 128 runs (166 atoms): 117 to 782 s each on 16 vCPUs (AMD EPYC, Intel Xeon).", "HSE06 single point, 4 runs (166 atoms): 373 to 841 s each on 16 vCPUs (AMD EPYC, Intel Xeon)."]}